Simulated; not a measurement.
{"formula": "NbSiO4", "space_group": "I4_1/amd", "property": "altermagnetism and spin splitting", "method": {"name": "r²SCAN", "program": "dft", "known_error": "Its classing of a given order agreed with a second analysis for all 137 antiferromagnets in our tests, so it is as sure as the calculated order and structure."}, "notes": ["These values belong to the calculated collinear order, which may well not be the real one, and another order would have others.", "The remaining notes are on the crystal's structure and ground state.", "r²SCAN can choose the wrong magnetic order, or give one to a crystal that really has none."], "caution": "The crystal's structure or ground state is in some doubt; see the notes after the results.", "structure": {"origin_choice": 2, "cell": {"a": 6.612, "c": 5.861}, "sites": [["Nb", "4a", 0, 0.75, 0.125], ["Si", "4b", 0, 0.25, 0.375], ["O", "16h", 0, 0.0702, 0.1876]], "relaxed_in": "r²SCAN", "starting_structure": "a calculated one from the Alexandria database"}, "values": {"is_altermagnet": false, "largest_spin_moment_within_a_sphere_μB": 0.54}, "ground_state": {"method": "r²SCAN", "program": "dft", "energy_above_hull_meV_per_atom": 101, "magnetic_order": "antiferromagnetic"}, "notes_on_the_results": {"notes": ["In the calculated order, spins are opposed in all of the Nb–Nb pairs at 3.62 Å. The real crystal's pattern can be another.", "It isn't an altermagnet, since an inversion takes one spin's atoms to the other's, which makes the two spins' bands the same at every k-point. None of the orders that were searched is one.", "The remaining notes are on the crystal's structure and ground state.", "Without a U, the gap in r²SCAN of a compound with moments on an open d shell can be several times too narrow."]}}